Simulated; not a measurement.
{"formula": "CsBa2Cr2F11", "space_group": "I4/mmm", "property": "lattice thermal conductivity", "of": {"temperature_K": 300}, "method": {"name": "the phonons' Boltzmann equation with three-phonon, four-phonon and isotope scattering but none by spins, and wave-like tunnelling between branches, on forces from r²SCAN+U", "program": "The DFT code, phono3py 4.13 and FourPhonon 1.3, with our own scripts for the force constants", "known_error": "In our tests near 300 K, some in PBEsol, crystals that were too anharmonic for this method or had imaginary modes came out at 0.3 to 4 times the measured value."}, "notes": ["The forces are those of the antiferromagnetic state that was calculated, at 0 K. Heat that the spins carry is left out, and so is their scattering of phonons. That scattering would lower the lattice's part, above all where the spins are disordered. In our test at 300 K, MnF₂, MnO and MnTe, and NiO and Fe₂O₃ with a U, came out at 0.7 to 1.4 times their measured conductivities, but Cr₂O₃ at 3.4 times.", "An element's sites are numbered in the order in which the structure lists them.", "Wavevectors q are in the reciprocal axes of the conventional cell.", "The remaining notes are on the crystal's structure and ground state.", "In our tests on five chlorides and bromides, the gap in r²SCAN with a U was up to 1.5 eV too narrow. We have tested no fluoride, whose gap may be several eV too narrow.", "r²SCAN+U can choose the wrong magnetic order, or give one to a crystal that really has none."], "caution": "Some of these results are doubtful; see the notes after them.", "values": {"conductivity_W_per_m_K": null}, "structure": {"cell": {"a": 6.022, "c": 15.205}, "sites": [["Cs", "2a", 0, 0, 0], ["Ba", "4d", 0, 0.5, 0.25], ["Cr", "4e", 0, 0, 0.3736], ["F", "2b", 0, 0, 0.5], ["F", "4e", 0, 0, 0.2486], ["F", "16m", 0.2238, 0.2238, 0.3654]], "relaxed_in": "r²SCAN+U (U = 1 eV on Cr)", "starting_structure": "a measured one from the Crystallography Open Database"}, "ground_state": {"method": "r²SCAN+U", "program": "dft", "energy_above_hull_meV_per_atom": 0, "magnetic_order": "antiferromagnetic"}, "notes_on_the_results": {"notes": ["The conductivity isn't settled, since at 300 K the calculated widths of its phonons are on average 9.4% of their frequencies, and we trust this perturbation theory only up to 8%. Without four-phonon scattering, whose calculated rates are unsure once they are so high, the mean width would be 5.7%. The fitted force constants give no imaginary phonon.", "The solution itself came to 0.72 W/(m K), as a mean over directions. That and the figures below may be far off, and count as no values. In our tests, crystals that were too anharmonic mostly came out at 0.4 to 0.9 times their measured conductivities, but CuI at 4 times. The force constants were fitted to the forces in 68 randomly displaced supercells, with Born charges found by perturbation theory with PBEsol+U, on the crystal as relaxed in that, with a U of 2.8 eV on Cr.", "By direction, the solution came to 0.69 W/(m K) in the plane of a and b, and 0.78 along c.", "The heat capacity is 2.06 MJ/(m³ K). In displacements as large as classical thermal motion's, the cubic forces are 20% of the harmonic ones. The strongest bonds set that figure, which says little of a loosely held atom. Over all the modes, most of which carry little heat, the phonons' widths are on average 9.4% of their frequencies, and would be 5.7% without four-phonon scattering. Four-phonon collisions make 27% of the scattering of those that carry the heat.", "Half of the heat is carried by phonons below 45 cm⁻¹, and nine tenths below 297, in a spectrum that reaches 642 and whose widest gap runs from 354 to 437. Half is carried by free paths of over 2.4 nm, in modes that hold 1.4% of the heat capacity. Half is carried by phonons that are faster than 1.7 km/s, and half by those that live longer than 1.6 ps. These medians follow whichever modes still carry the heat, so more scattering can raise them.", "By frequency, in steps of 100 cm⁻¹ from zero, the shares of the heat are 73, 12, 5, 1, 2 and 5%, with 1% above 600. By branch, counted from the lowest at each wavevector, the first 6 carry 14, 19, 22, 3, 4 and 5%, and the other 42 together 34%.", "These are the 8 modes with the largest shares of the heat on this mesh of 486 wavevectors, each with its number of equivalent wavevectors, its frequency, speed and lifetime, and their joint share: branch 2 at q = (1/9, 0, 0), ×4, 15 cm⁻¹, 2.3 km/s, 27 ps, 7.2%; branch 3 at q = (1/9, 0, 0), ×4, 21 cm⁻¹, 3.4 km/s, 9.1 ps, 5.2%; branch 3 at q = (0, 0, 1/3), ×2, 31 cm⁻¹, 4.0 km/s, 6.8 ps, 3.5%; branch 3 at q = (1/9, 0, 1/3), ×8, 38 cm⁻¹, 3.8 km/s, 2.4 ps, 3.3%; branch 2 at q = (1/9, 0, 1/3), ×8, 21 cm⁻¹, 2.1 km/s, 6.2 ps, 2.7%; branch 3 at q = (1/9, 1/9, 0), ×4, 33 cm⁻¹, 3.5 km/s, 4.7 ps, 2.6%; branch 3 at q = (1/9, 1/9, 1/3), ×8, 45 cm⁻¹, 3.6 km/s, 1.9 ps, 2.0%; branch 1 at q = (2/9, 1/9, 0), ×8, 26 cm⁻¹, 2.1 km/s, 5.1 ps, 1.6%. The modes nearest Γ also stand for the longer waves that the mesh misses, so their shares, and those of the lowest frequencies, depend on the mesh. The four-phonon rates are sampled at random, so the lifetime and share of a mode that is scattered mostly that way can be far off.", "It would be 34% higher without four-phonon scattering, the same with one isotope of each element, and 1% lower by relaxation times, which treat every collision as resisting the flow. Tunnelling between modes gives 40% of it, or 0.29 W/(m K), which is left out of the shares of the heat above. Our own correction for the longest sound waves, which phono3py's mesh samples poorly, gives 8% of the conductivity. In grains of 100 nm, whose walls scatter every phonon, it is 0.68 W/(m K), or 94% as much. That includes 0.29 W/(m K) of tunnelling, which was calculated again with the walls' scattering added to the modes' widths. Of the heat in those grains, tunnelling aside, half is carried below 48 cm⁻¹ and nine tenths below 322, and the lowest three branches carry 51%. With tunnelling, the conductivity within such a grain is 0.64 W/(m K) along a, 0.64 along b and 0.75 along c. Tunnelling isn't calculated again for the mean values without four-phonon scattering and with one isotope of each element, but is held at 0.29 W/(m K).", "By the fitted force constants, the lowest optical mode at Γ is 53 cm⁻¹, moving the atoms mostly perpendicular to c, with 77% of its kinetic energy on Cs and 14% on Ba; and the lowest mode of the waves that double the cell, at the zone-boundary point q = (0, 0, 1), is 14 cm⁻¹, with 63% of its kinetic energy on F (28% on F3 and 18% on F1), 21% on Ba and 15% on Cs. Under 40 cm⁻¹ the fit can be off by tens of cm⁻¹, and can hide a weak instability. A mode can be low because its atoms are heavy, so these shares needn't show which atom is held most loosely.", "At 300 K its phonons are strongly damped. Heat then also shifts their frequencies, which is left out, and can change the value by a third or more.", "In its harmonic spectrum, by frozen waves, a mode at Γ or on the zone's boundary is too soft, beside the calculation's noise, to be sure of its frequency or that it's real."]}, "run_times": {"this_property": ["Drawing of randomly displaced supercells: 2 s on 4 vCPUs (Intel Xeon).", "r²SCAN+U single point, 72 runs (spin-polarised): from 10 s (64 atoms, 2 k-points) to 45 s (80 atoms, 4 k-points) on 16 vCPUs (AMD EPYC), summing to 24 min.", "PBEsol+U single point, 2 runs (16 atoms, spin-polarised): 17 s (32 k-points) and 33 s (147 k-points) on 4 vCPUs (AMD EPYC).", "PBEsol+U relaxation (16 atoms, 32 k-points, spin-polarised, 6 steps): 30 s on 4 vCPUs (AMD EPYC).", "PBEsol+U single point with band energies (16 atoms, 147 k-points, bands at 41 k-points, spin-polarised): 24 s on 16 vCPUs (AMD EPYC).", "PBEsol+U single point with band energies (16 atoms, 147 k-points, bands at 15 k-points, spin-polarised): 46 s on 4 vCPUs (AMD EPYC).", "PBEsol+U DFPT permittivity and Born charges with their ground state (16 atoms, 32 k-points, spin-polarised): 62 s on 16 vCPUs (AMD EPYC).", "phono3py and FourPhonon, phonon Boltzmann transport with three-phonon scattering and randomly sampled four-phonon processes, after a fit of force constants to given forces (16 atoms, 486 three-phonon q-points): 2.8 min on 16 vCPUs (Intel Xeon).", "Together these used 7.8 vCPU-hours."]}}